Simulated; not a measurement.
{"formula": "AgNpO2(SeO3)", "space_group": "P-1", "property": "effective masses", "method": {"name": "r²SCAN without spin–orbit coupling or phonons, as the bare bands' conductivity masses, averaged over each edge's carriers at 300 K", "program": "The DFT code and BoltzTraP2 26.3.1"}, "notes": ["A carrier's mass is the harmonic mean over directions.", "The distance to the next band is the least at one k-point, among the states within 0.1 eV of the edge.", "A density-of-states mass is that of one band with both spins which would hold as many carriers.", "The moments are held in their order, which a real crystal may have lost at 300 K. Another order, even of nearly the same energy, can halve or double a heavy mass.", "Values are capped at 50 mₑ. A heavier mass is only rough, and the interpolation's noise can make it far too light.", "In reality an actinide's 5f bands are much changed by spin–orbit coupling and by correlation, which are left out, so the figures for any edge that is made of them are only a rough guide.", "Coordinates of k are in the reciprocal axes of the conventional cell.", "The remaining notes are on the crystal's structure and ground state.", "A partly filled 5f shell has several states in r²SCAN, and a calculation can end in one that is up to 0.1 eV per atom above the lowest, with another gap and another ranking of the magnetic orders.", "The ground state's moments on neptunium are the spins alone, without the orbital moments that spin–orbit coupling brings. The real moments on neptunium, and their order, may be quite different, or they may vanish.", "r²SCAN puts the filled 5f levels of neptunium too high and the empty ones too low, so the real gap may be much wider than r²SCAN's, as it was by 1.5 to 2 eV in our tests of three dioxides.", "With spin–orbit coupling a gap in r²SCAN is usually too narrow, so it needn't be nearer the real one than the gap without.", "r²SCAN can choose the wrong magnetic order, or give one to a crystal that really has none."], "caution": "Some of these results are doubtful; see the notes after them.", "structure": {"cell": {"a": 7.15, "b": 8.384, "c": 8.364, "alpha": 89.5, "beta": 77.06, "gamma": 76.93}, "sites": [["Ag", "2i", 0.1108, 0.0974, 0.1014], ["Ag", "2i", 0.1898, 0.023, 0.5042], ["Np", "2i", 0.3829, 0.2846, 0.7635], ["Np", "2i", 0.4949, 0.7579, 0.7573], ["Se", "2i", 0.0919, 0.6321, 0.6166], ["Se", "2i", 0.152, 0.715, 0.1551], ["O", "2i", 0.0858, 0.1788, 0.7746], ["O", "2i", 0.1092, 0.5161, 0.7802], ["O", "2i", 0.1481, 0.255, 0.3289], ["O", "2i", 0.1997, 0.7855, 0.6591], ["O", "2i", 0.2175, 0.8311, 0.989], ["O", "2i", 0.2612, 0.7905, 0.2899], ["O", "2i", 0.3615, 0.2631, 0.9898], ["O", "2i", 0.4102, 0.3001, 0.5376], ["O", "2i", 0.4783, 0.9823, 0.7234], ["O", "2i", 0.4957, 0.4633, 0.2184]], "relaxed_in": "r²SCAN", "starting_structure": "a measured one from the Crystallography Open Database"}, "values": {"electron_mass_mₑ": 16, "electron_masses_by_direction_mₑ": {"at 2° from c": 5.9, "along b": "over 50", "at 2° from the normal to the bc plane": "over 50"}, "electron_density_of_states_mass_mₑ": 12, "effective_density_of_conduction_states_at_300_K_per_cm3": 1e+21, "conduction_bottom_at": "zone-boundary point k = (0.5, 0.5, 0.5)", "distance_to_the_next_conduction_band_of_its_spin_eV": 0.0, "distance_to_the_conduction_bottom_of_the_other_spin_eV": 0.29, "hole_mass_mₑ": "over 50", "hole_masses_by_direction_mₑ": {"along a": 35, "at 2° from the normal to the ac plane": "over 50", "normal to the ab plane": "over 50"}, "hole_density_of_states_mass_mₑ": 13, "effective_density_of_valence_states_at_300_K_per_cm3": 1.2e+21, "valence_top_at": "zone-boundary point k = (0.5, 0, 0)", "distance_to_the_next_valence_band_of_its_spin_eV": 0.0, "distance_to_the_valence_top_of_the_other_spin_eV": 0.64}, "ground_state": {"method": "r²SCAN", "program": "dft", "energy_above_hull_meV_per_atom": 0, "magnetic_order": "ferromagnetic", "kind_of_order_is_decided_in_this_method": false}, "notes_on_the_results": {"notes": ["Electrons, whose edge lies at the zone-boundary point k = (0.5, 0.5, 0.5): 5.93 mₑ at 2° from c, 76 along b and 110 at 2° from the normal to the bc plane, with a harmonic mean of 15.7. Their density-of-states mass, that of one band with both spins which would hold as many carriers as all their valleys do, is 11.8 mₑ. At the edge's own wavevector, the next band of its spin lies 0.02 eV higher. Among the states within 0.1 eV of the edge, that vertical distance falls to zero. The other spin's edge lies about 0.29 eV higher.", "Holes, whose edge lies at the zone-boundary point k = (0.5, 0, 0): 34.8 mₑ along a, 81 at 2° from the normal to the ac plane and 350 normal to the ab plane, with a harmonic mean of 68. Their density-of-states mass, that of one band with both spins which would hold as many carriers as all their valleys do, is 13.4 mₑ. At the edge's own wavevector, the next band of its spin lies 0.03 eV lower. Among the states within 0.1 eV of the edge, that vertical distance falls to zero. The other spin's edge lies about 0.64 eV lower.", "The gap of these bands, 1.78 eV, is well under HSE06's, 3.83, so their edges may be other states than the real ones, or have other shapes.", "The remaining notes are on the crystal's structure and ground state.", "One compound that might be among its lowest competing phases, Np₃O₄(SeO₃)₃ (from the Materials Project, space group Pbca, with 152 atoms in its primitive cell), went uncalculated, so the energy above the hull may be too low.", "The magnetic order is undecided, since the runs disagree on how the lowest states rank.", "The magnetic order is in doubt, since the runs that ranked the orders may have filled the orbitals differently.", "The ground state's band edges weren't searched for again with spin–orbit coupling, so its gap with that may be too wide."], "on_the_method": {"known_error": "We have no test on magnets or on bands as narrow as its electrons' and holes', whose masses depend strongly on the functional, and whose real carriers often hop as small polarons."}}, "run_times": {"this_property": ["r²SCAN single point with band energies, with its SCF unconverged, 7 runs (32 atoms, 96 k-points, spin-polarised): from 7.1 min to 8.6 min (both of those: bands at 160 k-points) on 16 vCPUs (AMD EPYC), summing to 56 min.", "r²SCAN single point with band energies, 7 runs (32 atoms, 96 k-points, spin-polarised): from 13 min to 16 min (both of those: bands at 160 k-points) on 32 vCPUs (AMD EPYC), summing to 99 min.", "BoltzTraP2, band interpolation and Boltzmann transport (32 atoms, 28 bands, 324 irreducible k-points): 4 s on 4 vCPUs (AMD EPYC).", "Together these used 68 vCPU-hours."]}}